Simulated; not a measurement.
{"material": "Y(0001) on B-ended Ta₂B(001) (CuAl₂ structure)", "family": "metal films on borides", "design": {"metal": "Y(0001)", "substrate": "Ta2B(001):B"}, "interface": "Y(0001) on B-ended Ta₂B(001) (CuAl₂ structure)", "metal_structure": "hcp", "model": "A clean film on a clean face, at 0 K. It is strained to a common cell with at least six of its atoms to a layer, and never to a smaller one or a multiple of that, even where the two lattices match, so it usually meets the face at many different sites. The work of adhesion is the work to part them, or twice the metal's surface energy if that is less. The contact angle follows from it by the Young–Dupré equation.", "method": "r²SCAN+rVV10 with PAW at 450 eV, in the DFT code. The learned potential PET-MAD searched for the face's reconstruction and the film's placing, and DFT relaxed the lowest that it found, with the ceramic's lower half held and the film's outer layers rigid. There is no dipole correction. Each material's crystal and surface energy, and an insulator's band edges, were calculated once beforehand, and aren't among this design's timed runs.", "check_against_measurements": {"summary": "The work of adhesion was compared with published wetting, mostly read at second hand (Samsonov 1973, Passerone 2006 and 2007, and others). Nearly all is of liquid drops, whose works were divided by 0.78, the median ratio of the liquids' measured tensions to the calculated surface energies. On 18 pairs, changes were 1.21 J/m² off, against 1.36 for predicting none. All 18 were calculated to wet fully, though 13 were measured at over 90°, perhaps on oxidised faces. Each value is then twice the metal's surface energy, whatever the substrate. With one disputed pair, Cu on TiB₂, the method is no better than predicting no change. The height is unchecked. Those pairs are all on TiB₂, ZrB₂ and HfB₂, so the other borides are unchecked, as are films of Sb, Bi and compounds.", "properties": {"work of adhesion": {"bar": "missed, with an error in a change of 1.21 J/m² where at most 0.45 was allowed, and 55% of signs right where 80% were needed", "least_change_taken_as_resolved": "1.3 J/m²"}}}, "warnings": ["This face's ending names its highest atoms, or an ionic crystal's highest cation, which needn't make up its whole outer plane.", "To fit the cell, the film is strained by over 7% in one direction, far more than a thick film would hold. The work to part is that strained film's, while the metal's surface energy, which sets the contact angle and caps the work of adhesion, is the unstrained one."], "work_of_adhesion_J_per_m2": 2.42, "work_to_part_J_per_m2": 3.36, "work_to_part_before_sides_relax_J_per_m2": 3.68, "work_to_part_by_PET_MAD_J_per_m2": 3.14, "given_back_as_sides_relax_J_per_m2": {"film": 0.16, "ceramic": 0.16}, "contact_angle_degrees": 0, "metal_surface_energy_J_per_m2": 1.21, "ceramic_surface_energy_mean_of_both_faces_J_per_m2": 3.34, "first_layer_above_highest_ceramic_atom_angstrom": 1.99, "first_layer_to_nearest_ceramic_atom": {"Y–Ta": {"least_angstrom": 2.89, "mean_angstrom": 3.01, "film_atoms": 6, "film_atoms_near_the_least": 6, "near_means_within_angstrom": 0.35}, "Y–B": {"least_angstrom": 2.6, "mean_angstrom": 2.67, "film_atoms": 6, "film_atoms_near_the_least": 6, "near_means_within_angstrom": 0.35}}, "in_the_top_angstrom_of_a_cell_of_the_bare_face": "2 B and 4 Ta", "area_angstrom2": 66.7, "film_principal_strains": [0.0501, -0.0906], "angle_as_laid_between_film_shortest_in_plane_bond_and_face_shortest_repeat_degrees": 0.0, "k_mesh": [5, 2, 1], "crystals": ["Ta₂B is indexed in I4/mcm, with a = 5.775 Å, c = 4.853 Å, as DFT relaxed it. It started from the Crystallography Open Database's entry 1511330, which PET-MAD relaxed first."], "structure_relaxed_by_PET_MAD": {"cell_angstrom": [[5.775, 0.0, 0.0], [0.0, 11.55, 0.0], [0.0, 0.0, 29.851]], "elements": ["Ta", "Ta", "Ta", "Ta", "Ta", "Ta", "Ta", "Ta", "B", "B", "B", "B", "Ta", "Ta", "Ta", "Ta", "Ta", "Ta", "Ta", "Ta", "B", "B", "B", "B", "Ta", "Ta", "Ta", "Ta", "Ta", "Ta", "Ta", "Ta", "B", "B", "B", "B", "Ta", "Ta", "Ta", "Ta", "Ta", "Ta", "Ta", "Ta", "B", "B", "B", "B", "Y", "Y", "Y", "Y", "Y", "Y", "Y", "Y", "Y", "Y", "Y", "Y", "Y", "Y", "Y", "Y", "Y", "Y", "Y", "Y", "Y", "Y", "Y", "Y"], "positions_angstrom": [[4.829, 1.934, 5.5], [4.829, 7.709, 5.5], [0.947, 3.842, 5.5], [0.947, 9.617, 5.5], [1.934, 0.948, 5.5], [1.934, 6.723, 5.5], [3.841, 4.83, 5.501], [3.841, 10.606, 5.501], [2.888, 2.888, 6.632], [2.888, 8.663, 6.632], [0.0, 0.001, 6.638], [0.0, 5.776, 6.638], [1.92, 4.808, 7.89], [1.92, 10.583, 7.89], [4.807, 3.856, 7.889], [4.807, 9.631, 7.889], [3.855, 0.968, 7.889], [3.855, 6.743, 7.889], [0.968, 1.92, 7.89], [0.968, 7.696, 7.89], [0.0, 0.0, 9.082], [0.0, 5.775, 9.082], [2.888, 2.888, 9.082], [2.888, 8.663, 9.082], [4.783, 1.895, 10.374], [4.816, 7.717, 10.323], [0.956, 3.835, 10.32], [0.992, 9.654, 10.373], [1.904, 0.966, 10.368], [1.919, 6.768, 10.334], [3.855, 4.785, 10.334], [3.87, 10.586, 10.369], [2.872, 2.86, 11.701], [2.904, 8.689, 11.7], [5.776, -0.003, 11.739], [5.774, 5.775, 11.61], [1.911, 4.813, 12.658], [1.932, 10.574, 12.884], [4.751, 3.904, 12.806], [4.86, 9.588, 12.791], [3.853, 0.984, 12.888], [3.862, 6.737, 12.662], [0.916, 1.962, 12.781], [1.023, 7.645, 12.81], [5.78, -0.005, 13.594], [5.775, 5.77, 13.496], [2.819, 2.915, 13.609], [2.951, 8.632, 13.596], [4.206, 10.612, 15.582], [7.138, 8.865, 15.676], [4.4, 14.322, 15.685], [7.348, 12.521, 15.561], [4.369, 18.416, 15.502], [7.228, 16.28, 15.498], [4.885, 12.48, 18.623], [7.755, 10.614, 18.65], [4.881, 16.396, 18.552], [7.758, 14.453, 18.56], [4.848, 8.667, 18.593], [7.758, 18.277, 18.535], [4.081, 10.596, 21.509], [6.969, 8.671, 21.509], [4.081, 14.446, 21.509], [6.969, 12.521, 21.509], [4.081, 18.296, 21.509], [6.969, 16.371, 21.509], [5.044, 12.521, 24.351], [7.931, 10.596, 24.351], [5.044, 16.371, 24.351], [7.931, 14.446, 24.351], [5.044, 8.671, 24.351], [7.931, 18.296, 24.351]]}, "structure_relaxed_by_DFT": {"cell_angstrom": [[5.775, 0.0, 0.0], [0.0, 11.55, 0.0], [0.0, 0.0, 29.851]], "elements": ["Ta", "Ta", "Ta", "Ta", "Ta", "Ta", "Ta", "Ta", "B", "B", "B", "B", "Ta", "Ta", "Ta", "Ta", "Ta", "Ta", "Ta", "Ta", "B", "B", "B", "B", "Ta", "Ta", "Ta", "Ta", "Ta", "Ta", "Ta", "Ta", "B", "B", "B", "B", "Ta", "Ta", "Ta", "Ta", "Ta", "Ta", "Ta", "Ta", "B", "B", "B", "B", "Y", "Y", "Y", "Y", "Y", "Y", "Y", "Y", "Y", "Y", "Y", "Y", "Y", "Y", "Y", "Y", "Y", "Y", "Y", "Y", "Y", "Y", "Y", "Y"], "positions_angstrom": [[4.829, 1.934, 5.5], [4.829, 7.709, 5.5], [0.947, 3.842, 5.5], [0.947, 9.617, 5.5], [1.934, 0.948, 5.5], [1.934, 6.723, 5.5], [3.841, 4.83, 5.501], [3.841, 10.606, 5.501], [2.888, 2.888, 6.632], [2.888, 8.663, 6.632], [0.0, 0.001, 6.638], [0.0, 5.776, 6.638], [1.92, 4.808, 7.89], [1.92, 10.583, 7.89], [4.807, 3.856, 7.889], [4.807, 9.631, 7.889], [3.855, 0.968, 7.889], [3.855, 6.743, 7.889], [0.968, 1.92, 7.89], [0.968, 7.696, 7.89], [0.0, 0.0, 9.082], [0.0, 5.775, 9.082], [2.888, 2.888, 9.082], [2.888, 8.663, 9.082], [4.786, 1.904, 10.33], [4.821, 7.72, 10.29], [0.955, 3.833, 10.297], [0.988, 9.65, 10.328], [1.913, 0.961, 10.332], [1.921, 6.755, 10.298], [3.853, 4.796, 10.3], [3.861, 10.593, 10.329], [2.878, 2.871, 11.605], [2.896, 8.689, 11.601], [5.774, 0.002, 11.633], [5.777, 5.775, 11.534], [1.932, 4.827, 12.63], [1.929, 10.578, 12.816], [4.764, 3.897, 12.763], [4.856, 9.596, 12.716], [3.847, 0.981, 12.824], [3.848, 6.737, 12.613], [0.916, 1.961, 12.713], [1.013, 7.661, 12.747], [5.775, -0.002, 13.532], [5.773, 5.783, 13.432], [2.818, 2.898, 13.544], [2.949, 8.657, 13.534], [4.188, 10.582, 15.506], [7.111, 8.814, 15.599], [4.371, 14.307, 15.626], [7.319, 12.517, 15.506], [4.284, 18.36, 15.465], [7.171, 16.255, 15.477], [4.874, 12.468, 18.502], [7.75, 10.613, 18.51], [4.872, 16.39, 18.443], [7.748, 14.439, 18.451], [4.832, 8.661, 18.462], [7.752, 18.273, 18.431], [4.093, 10.596, 21.36], [6.98, 8.671, 21.36], [4.093, 14.446, 21.36], [6.98, 12.521, 21.36], [4.093, 18.296, 21.36], [6.98, 16.371, 21.36], [5.055, 12.521, 24.202], [7.943, 10.596, 24.202], [5.055, 16.371, 24.202], [7.943, 14.446, 24.202], [5.055, 8.671, 24.202], [7.943, 18.296, 24.202]]}, "work_of_adhesion_is_capped": "The calculated work to part is larger than the metal's own work of cohesion, so the work of adhesion is the latter. The work to part is the interface's, and a margin of under about 0.1 J/m² doesn't settle which would break first.", "run_times": ["search of a film's placings with PET-MAD (72 atoms): 38 s on 16 vCPUs (AMD EPYC).", "r²SCAN+rVV10 relaxation of a slab, 5 runs (24 to 72 atoms): 48 to 403 s each on 16 vCPUs (AMD EPYC, Intel Xeon)."]}